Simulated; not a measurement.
{"formula": "Bi2MgF12", "space_group": "P-1", "property": "dielectric response", "method": {"name": "r²SCAN perturbation theory for the field, and r²SCAN+rVV10 finite displacements for the vibrations, at 0 K", "program": "dft", "known_error": "In our tests of r²SCAN on salts of Pb or Bi, without spin–orbit coupling, the static permittivity was typically 17% from the measured one and up to 68% (12 crystals), and no electronic permittivity under 10 was compared with a measurement."}, "notes": ["The indices and the reflectance, at normal incidence, hold well below the gap and above the vibrations, and the polarisability is by Clausius and Mossotti's relation. A single permittivity is a mean over directions, and the single index and the reflectance follow from the mean electronic permittivity. The principal indices are listed lowest first, and the birefringence is their spread.", "Tensors have x along a and y in the plane of a and b, and a Born tensor is that of the atom at its site's listed position, with a row for each direction of the field. An element's sites are numbered in the structure's order.", "The listed frequencies are harmonic, at Γ and transverse, with each degenerate set given once. Stability away from Γ wasn't calculated.", "The remaining notes are on the crystal's structure and ground state.", "The gap of a halide in r²SCAN+rVV10 is typically 25 to 35% too narrow, by our tests."], "caution": "The crystal's structure or ground state is in some doubt; see the notes after the results.", "values": {"static_permittivity": 5.68, "electronic_permittivity": 2.45, "ionic_permittivity": 3.22, "refractive_index": 1.57, "principal_refractive_indices": [1.56, 1.568, 1.569], "birefringence": 0.009, "reflectance_below_the_gap": 0.049, "electronic_polarisability_Å3_per_formula_unit": 15.4, "static_permittivity_tensor": [[5.38, -0.04, -0.28], [-0.04, 5.42, 0.04], [-0.28, 0.04, 6.23]], "electronic_permittivity_tensor": [[2.46, -0.01, 0.01], [-0.01, 2.44, 0.01], [0.01, 0.01, 2.45]], "born_charges_e": [{"site": "Bi", "mean": 4.07, "tensor": [[4.11, 0.03, 0.01], [-0.04, 3.9, 0.09], [-0.15, 0.06, 4.2]]}, {"site": "Mg", "mean": 2.38, "tensor": [[2.22, -0.1, -0.36], [0.07, 2.52, -0.09], [0.38, -0.07, 2.39]]}, {"site": "F1", "mean": -0.99, "tensor": [[-0.74, 0.15, 0.15], [0.05, -1.24, -0.44], [0.06, -0.49, -1.01]]}, {"site": "F2", "mean": -0.74, "tensor": [[-0.72, 0.06, -0.18], [0.07, -0.64, 0.08], [-0.14, 0.05, -0.86]]}, {"site": "F3", "mean": -1.01, "tensor": [[-1.21, -0.37, 0.4], [-0.34, -0.86, 0.26], [0.31, 0.24, -0.96]]}, {"site": "F4", "mean": -0.99, "tensor": [[-0.97, 0.24, -0.28], [0.24, -0.84, 0.24], [-0.41, 0.31, -1.17]]}, {"site": "F5", "mean": -0.77, "tensor": [[-0.7, 0.09, 0.11], [0.17, -0.84, -0.17], [0.13, -0.16, -0.78]]}, {"site": "F6", "mean": -0.75, "tensor": [[-0.87, -0.16, -0.03], [-0.19, -0.74, -0.03], [0.01, 0.01, -0.62]]}], "infrared_active_frequencies_cm-1": [101, 106, 114, 131, 152, 163, 185, 190, 198, 221, 231, 258, 359, 363, 373, 491, 498, 543, 585, 590, 598], "permittivity_that_each_adds": [0.03, 0.06, 0.09, 0.39, 0.4, 0.55, 0.48, 0.26, 0.16, 0.02, 0.01, 0.02, 0.14, 0.07, 0.08, 0.1, 0.09, 0.16, 0.05, 0.03, 0.04], "other_optical_frequencies_cm-1": [68, 71, 85, 117, 129, 152, 167, 177, 182, 216, 240, 247, 268, 283, 296, 464, 470, 566, 583, 589, 602], "highest_polar_longitudinal_frequency_cm-1": 624}, "structure": {"cell": {"a": 4.993, "b": 5.431, "c": 8.578, "alpha": 74.06, "beta": 89.55, "gamma": 63.44}, "sites": [["Bi", "2i", 0.2657, 0.5171, 0.7271], ["Mg", "1a", 0, 0, 0], ["F", "2i", -0.0012, 0.7433, 0.8737], ["F", "2i", 0.0507, 0.2481, 0.4617], ["F", "2i", 0.0633, 0.2571, 0.8044], ["F", "2i", 0.4433, 0.7539, 0.0599], ["F", "2i", 0.4455, 0.7507, 0.3805], ["F", "2i", 0.4688, 0.759, 0.7126]], "relaxed_in": "r²SCAN+rVV10", "starting_structure": "a guess, made by putting other elements into another crystal's structure, and relaxing or resizing it with learned potentials"}, "ground_state": {"method": "r²SCAN+rVV10", "program": "dft", "energy_above_hull_meV_per_atom": 0, "magnetic_order": "none"}, "notes_on_the_results": {"notes": ["Light that passes straight through the layers has indices of 1.562 and 1.569, which differ by 0.007.", "For a field straight across the layers the static permittivity is 6.23. Of the 3.22 that the ions add to the mean permittivity, 0.55 comes from the vibration at 163 cm⁻¹ (kinetic energy 86% F and 12% Bi), 0.48 from that at 185 cm⁻¹ (81% F and 15% Bi) and 0.40 from that at 152 cm⁻¹ (92% F). The lowest vibration that adds 0.1 or more is at 131 cm⁻¹ (94% F), and adds 0.39. The polar vibrations' mean frequency, weighted by what each adds and taken over inverse squares, is 179 cm⁻¹. That leaves out those under 114 cm⁻¹, which together add only 0.10.", "The lowest optical vibration's kinetic energy is 71% Bi and 29% F, and the highest one's 88% F and 12% Bi.", "The structure's symmetry forbids piezoelectricity.", "The remaining notes are on the crystal's structure and ground state.", "Learned potentials relaxed some other structures of this formula and put them higher, and DFT didn't calculate them, so one may still be lower."]}, "run_times": {"this_property": ["r²SCAN+rVV10 finite-difference Γ-point phonons with their ground state (15 atoms, 60 k-points): 78 s on 16 vCPUs (AMD EPYC).", "r²SCAN DFPT permittivity and Born charges with their ground state (15 atoms, 60 k-points, further k-points of its own for the field's response): 26 s on 16 vCPUs (AMD EPYC).", "Together these used 28 vCPU-minutes."]}}